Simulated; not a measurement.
{"material": "amorphous Sb₁₆Se₅₀Te₃₄", "nominal_atomic_percent": {"Sb": 16.0, "Se": 50.0, "Te": 34.0}, "how_its_cells_were_made": "A learned potential (a NEP) cooled 6 melts of about 100 atoms (starting temperature 1200 K) at 0.7 K/ps, under 0.3 GPa, and another, PET-MAD, annealed them. VASP, in r²SCAN+rVV10 without spin, then relaxed each glass's atoms and volume at 0 K. The melts were cooled under a load, which was chosen to bring six trial glasses near their measured densities. So fast a quench leaves more disorder than a real glass has, and the composition may really crystallise or unmix.", "cell": "Number 2 of 6. One cell's values scatter about the glass's.", "atoms_in_the_cell": {"Sb": 16, "Se": 50, "Te": 34}, "structure": {"method": "A learned potential's quench, last relaxed in r²SCAN+rVV10 by our DFT code.", "cubic_cell_side_angstrom": 14.888, "positions_angstrom": {"Sb": [[3.59, 10.94, 14.78], [7.67, 7.53, 7.22], [9.44, 10.33, 9.72], [8.38, 13.5, 11.77], [11.8, 8.05, 12.53], [2.84, 7.59, 11.78], [4.33, 14.61, 0.08], [11.64, 1.98, 8.18], [1.35, 14.14, 9.83], [12.46, 10.8, 0.06], [5.77, 10.82, 11.17], [1.22, 1.87, 6.61], [0.97, 13.66, 14.33], [6.35, 5.85, 12.34], [13.4, 3.01, 4.08], [3.38, 14.59, 4.51]], "Se": [[11.98, 13.37, 14.6], [4.71, 3.79, 12.62], [13.14, 11.43, 2.79], [7.58, 4.43, 1.89], [11.4, 10.64, 12.5], [0.11, 12.66, 6.12], [6.62, 5.18, 5.71], [7.56, 8.88, 10.94], [7.31, 2.12, 13.52], [2.78, 4.31, 5.34], [2.09, 9.0, 9.74], [7.64, 12.22, 9.45], [14.56, 0.42, 8.26], [9.38, 3.3, 7.77], [10.22, 0.25, 9.73], [12.18, 14.3, 5.32], [1.35, 9.61, 0.24], [6.12, 3.61, 9.6], [6.17, 14.88, 11.37], [6.88, 12.09, 13.4], [8.97, 0.46, 14.05], [14.3, 8.59, 10.82], [9.85, 4.5, 5.79], [2.84, 13.1, 1.64], [12.19, 5.26, 3.39], [0.77, 0.43, 4.27], [13.7, 3.75, 6.47], [14.11, 5.85, 12.63], [4.68, 9.03, 12.99], [10.85, 7.29, 10.21], [3.46, 8.78, 2.74], [7.97, 4.82, 10.6], [3.37, 0.28, 7.05], [6.65, 8.91, 5.2], [2.55, 1.4, 10.92], [14.66, 11.11, 7.88], [13.72, 7.44, 7.08], [9.09, 9.78, 7.19], [4.47, 3.8, 0.1], [2.2, 1.11, 14.41], [2.85, 12.42, 12.8], [13.02, 8.07, 0.81], [9.59, 7.17, 13.82], [8.3, 4.0, 14.52], [4.74, 6.54, 10.35], [14.76, 10.6, 13.58], [10.03, 6.76, 6.44], [12.16, 3.44, 10.26], [5.75, 0.99, 1.81], [9.98, 8.76, 3.2]], "Te": [[12.63, 8.78, 3.15], [2.85, 3.08, 9.02], [0.96, 11.2, 4.23], [14.24, 14.22, 11.82], [1.03, 3.25, 2.69], [9.24, 14.78, 2.56], [14.48, 2.46, 10.96], [11.2, 1.86, 13.44], [3.71, 11.5, 5.09], [3.95, 6.12, 0.88], [3.74, 11.94, 7.77], [6.4, 14.17, 5.72], [13.92, 3.52, 13.64], [9.52, 10.53, 1.44], [6.74, 1.21, 9.2], [10.82, 12.6, 6.69], [8.36, 9.38, 13.96], [1.39, 7.58, 3.64], [11.71, 13.14, 9.25], [1.17, 4.89, 10.53], [4.33, 5.64, 6.81], [7.91, 12.72, 3.83], [4.46, 9.37, 8.63], [6.65, 2.0, 5.34], [6.82, 6.81, 1.45], [10.25, 1.01, 4.85], [13.37, 14.11, 1.73], [5.19, 7.1, 4.13], [11.72, 1.94, 1.28], [4.5, 2.48, 3.59], [11.74, 4.79, 0.95], [13.39, 6.63, 9.55], [0.8, 5.8, 1.59], [12.62, 9.75, 7.1]]}}, "density": {"method": "The volume that VASP's r²SCAN+rVV10 gave after the learned potential's quench.", "known_error": "It was about 4% under the measured density in 32 chalcogenide glasses and films.", "g_per_cm3": 5.15}, "thermal_conductivity": {"method": "Calculated by the harmonic theory of Allen and Feldman, in r²SCAN+rVV10 without spin, by our plane-wave PAW DFT code. That relaxed the cell's atoms again at its volume, to 0.003 eV/Å, and found its force constants by perturbation theory, at 300 eV and Γ. They were interpolated to 4×4×4 wavevectors. The long-ranged forces of the Born charges are left out in this cell, where the filled and empty levels at that k-point, which may be a defect's, lie within 0.5 eV, and the levels there are smeared by 0.05 eV. A mode's diffusivity sums its couplings to the others by the heat flux, and we gave that sum's delta function a Gaussian's standard deviation of 0.3 meV, which is four spacings of the lower half of the modes. The modes have Bose–Einstein statistics, and the structure is frozen at every temperature. Anharmonicity, the long free paths of sound waves, any electrons' heat and a film's interfaces are left out.", "known_error": "It usually reads low, and it failed its check on changes. For about 35 chalcogenide glasses and films at room temperature, it gave a median of about 0.75 of the measured value, and 0.6 to 1.15 for eight in ten. Most bulk selenides read about 0.7, as did Ge₂Sb₂Te₅, the best-measured film, while one laboratory's films and two Te-rich glasses mostly read high. It followed the changes among bulk Ge–Ga–Se glasses, but among like tellurides it did worse than assuming none. Other temperatures are unchecked, and many such glasses soften or crystallise below 600 K.", "at_300_k_w_per_m_k": 0.138, "along_x_y_and_z_at_300_k_w_per_m_k": [0.136, 0.154, 0.125], "by_temperature_w_per_m_k": {"100 K": 0.129, "150 K": 0.135, "200 K": 0.137, "250 K": 0.138, "300 K": 0.138, "400 K": 0.139, "500 K": 0.139, "600 K": 0.139}}, "run_times": ["r²SCAN+rVV10 relaxation, perturbation theory and Allen–Feldman sums in our DFT code (100 atoms): 3,544 s on 16 vCPUs (Intel Xeon)."]}